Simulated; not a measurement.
{"formula": "CaCu2GaS4", "space_group": "I-42m", "property": "electric field gradients and quadrupole couplings", "method": {"name": "r²SCAN", "program": "dft", "known_error": "In our tests on 74 crystals, none a known magnet or with a U, 83 quadrupole couplings lay typically 10% from the measured ones, but small ones can be far off, and in four salts with nearly degenerate d orbitals Fe's Mössbauer splittings were mostly 1.6 to 3 times too large."}, "notes": ["The gradients are for atoms at rest. Vzz is the tensor's principal value of largest size. A coupling is the size of eQVzz/h, for the isotope's tabulated quadrupole moment Q (Stone, IAEA, INDC(NDS)-0833, 2021).", "The gradients are those of the magnetic state, whose order, uneven filling of the orbitals or slight distortion can give a site a gradient or an asymmetry that the structure's symmetry forbids. Where it makes a site's atoms differ, the largest is given. An NQR line leaves out the hyperfine field of that order, which would split it."], "caution": "Some of these results are doubtful; see the notes after them.", "structure": {"cell": {"a": 6.326, "c": 7.528}, "sites": [["Ca", "2a", 0, 0, 0], ["Cu", "4d", 0, 0.5, 0.25], ["Ga", "2b", 0, 0, 0.5], ["S", "8i", 0.2077, 0.2077, 0.3274]], "relaxed_in": "r²SCAN", "starting_structure": "a calculated one from the Alexandria database"}, "values": {"sites": {"Ca": {"Vzz_1e21_V_per_m2": 0.34, "asymmetry": 0.0, "isotope": "43Ca", "quadrupole_coupling_size_MHz": 0.333, "highest_NQR_line_MHz": 0.071}, "Cu": {"Vzz_1e21_V_per_m2": 2.15, "asymmetry": 0.0, "Vzz_axis": "along c", "isotope": "63Cu", "quadrupole_coupling_size_MHz": 11.4, "highest_NQR_line_MHz": 5.72}, "Ga": {"Vzz_1e21_V_per_m2": 0.39, "asymmetry": 0.0, "isotope": "69Ga", "quadrupole_coupling_size_MHz": 1.63, "highest_NQR_line_MHz": 0.814}, "S": {"Vzz_1e21_V_per_m2": -8.47, "asymmetry": 0.05, "isotope": "33S", "quadrupole_coupling_size_MHz": 14.2, "highest_NQR_line_MHz": 7.11}}}, "ground_state": {"method": "r²SCAN", "program": "dft", "energy_above_hull_meV_per_atom": 97, "magnetic_order": "antiferromagnetic", "kind_of_order_is_decided_in_this_method": false}, "notes_on_the_results": {"notes": ["By Löwdin's projections, Cu's d orbitals hold 9.68 electrons, and dxy + dx²−y² − (dxz + dyz)/2 − dz² is −0.18, with z along the axis of Vzz. These counts move charge from anions to cations, so they compare only between sites with like neighbours, and to about 0.03 electron. A positive imbalance makes Vzz more positive, but uneven p orbitals, which aren't counted, often outweigh it.", "At Ca, Ga and S, a coarser mesh of k-points may change the gradient by up to a quarter, or by 0.04 × 10²¹ V/m² where it is small.", "The remaining notes are on the crystal's structure and ground state.", "The magnetic order is undecided, since the lowest states are too close to rank with confidence. Only some starts reach its moments, and DFT often gives such a metal moments that the real one lacks, so this one's may not be real."]}, "run_times": {"this_property": ["r²SCAN single point with electric field gradients, 2 runs (16 atoms, spin-polarised): 15 s (288 k-points) and 85 s (588 k-points) on 16 vCPUs.", "r²SCAN single point (16 atoms, 288 k-points, spin-polarised): 64 s on 16 vCPUs (Intel Xeon).", "Together these used 44 vCPU-minutes."]}}